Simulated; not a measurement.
{"formula": "K2AgCaCl5", "space_group": "Cmc2_1", "property": "spin–orbit splittings at the band edges", "method": {"name": "r²SCAN with spin–orbit coupling", "program": "dft", "known_error": "In our tests on 11 semiconductors with no atom heavier than tellurium, r²SCAN's split-off energies were typically 5% under the measured ones (in Carrier and Wei, arXiv:cond-mat/0403409), while its gaps are usually too narrow, and its spin splittings have had only one test against measurement (Sakano et al., arXiv:1205.3005)."}, "notes": ["The bands, and so the gap, were made self-consistent with spin–orbit coupling, with no atom moved.", "Coordinates of k are in the reciprocal axes of the conventional cell.", "The remaining notes are on the crystal's structure and ground state.", "r²SCAN+rVV10 puts Cu's and Ag's filled d levels too high, so such a compound's gap is typically 1 to 2 eV too narrow, and can close."], "caution": "The crystal's structure or ground state is in some doubt; see the notes after the results.", "values": {"r²SCAN_gap_without_the_coupling_eV": 3.66, "r²SCAN_gap_with_the_coupling_eV": 3.61, "valence_top_at": "near k = (0.06, 1, 0)", "conduction_bottom_at": "Γ", "valence_spin_splitting_meV": 78, "valence_spin_splitting_coefficient_α_eV_Å": 0.49, "conduction_spin_splitting_meV": 0, "conduction_spin_splitting_coefficient_α_eV_Å": "under 0.05"}, "structure": {"cell": {"a": 4.129, "b": 17.732, "c": 12.926}, "sites": [["K", "4a", 0, 0.1075, 0], ["K", "4a", 0, 0.1294, 0.3807], ["Ag", "4a", 0, 0.4803, 0.2265], ["Ca", "4a", 0, 0.2079, 0.6746], ["Cl", "4a", 0, 0.0588, 0.6258], ["Cl", "4a", 0, 0.283, 0.0327], ["Cl", "4a", 0, 0.3053, 0.315], ["Cl", "4a", 0, 0.3604, 0.6863], ["Cl", "4a", 0, 0.4963, 0.915]], "relaxed_in": "r²SCAN+rVV10", "starting_structure": "a calculated one from the Alexandria database"}, "ground_state": {"method": "r²SCAN+rVV10", "program": "dft", "energy_above_hull_meV_per_atom": 11, "magnetic_order": "none"}, "notes_on_the_results": {"notes": ["Without the coupling, neither edge is a threefold level that lies clear of the other bands, so no split-off energy is given.", "Spins at the valence edge: the band's two branches lie 78 meV apart. The edge lies 0.085 Å⁻¹ from the zone-boundary point k = (0, 1, 0), where time reversal makes them meet, and 25 meV higher than the band there. Near that point they part by 2αk, with a linear coefficient α of 0.49 eV Å along [1 0 0] and next to nothing across it. The spins keep mostly to one axis, along [0 1 0]. Their component along it makes up 100% of their squared length, with each direction of k weighted by its splitting squared. Rashba's pattern makes up 49% of the spins' squared length, with the same weights.", "Spins at the conduction edge: the band's two branches lie within 1 meV of each other. Near Γ they have no splitting that is linear in k, or one with a coefficient under 0.05 eV Å.", "The remaining notes are on the crystal's structure and ground state.", "The crystal's relaxation moved far from the starting structure."]}, "run_times": {"this_property": ["r²SCAN single point (18 atoms, 24 k-points): 21 s on 4 vCPUs (Intel Xeon).", "r²SCAN single point (18 atoms, 120 k-points): 19 s on 16 vCPUs (Intel Xeon).", "r²SCAN single point with band energies (18 atoms, 24 k-points, bands at 48 k-points): 32 s on 16 vCPUs (Intel Xeon).", "r²SCAN single point with band energies (18 atoms, 24 k-points, bands at 4 k-points): 38 s on 4 vCPUs (Intel Xeon).", "r²SCAN+SOC single point with band energies (18 atoms, 24 k-points, with a search for the band edges over many further k-points): 2.4 min on 16 vCPUs (Intel Xeon).", "Together these used 56 vCPU-minutes."]}}